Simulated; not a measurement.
{"formula": "SrRh2P2", "space_group": "I4/mmm", "property": "Bader charges", "method": {"name": "r²SCAN, with Bader's analysis of the density", "program": "our DFT code", "known_error": "In our tests on over 100 crystals, our DFT code's and VASP's mean charges of an element differed by 0.01 e in the median, and by about 0.3 e at most, in perchlorates, where our DFT code's match a calculation with all the electrons."}, "notes": ["A Bader charge is not an oxidation state: in a salt it's usually smaller, and in an alloy it also counts how the atoms share the space.", "Our own script averages the atoms' charges, and gives any maximum of the density on a bond between two like atoms of a non-metal or metalloid to those atoms.", "Electrons between the atoms, as in an electride, count as an atom's unless the density has a maximum there.", "The remaining notes are on the crystal's structure and ground state.", "A real form can lie above another if it is made at high pressure or temperature. DFT can also misrank two forms, as r²SCAN puts rutile above anatase, and hcp Co above bcc."], "values": {"mean_charges_e": {"Sr": 1.43, "Rh": -0.21, "P": -0.5}, "mean_basin_volumes_Å3": {"Sr": 18.7, "Rh": 16.9, "P": 19.9}}, "structure": {"cell": {"a": 3.926, "c": 11.971}, "sites": [["Sr", "2a", 0, 0, 0], ["Rh", "4d", 0, 0.5, 0.25], ["P", "4e", 0, 0, 0.3574]], "relaxed_in": "r²SCAN", "starting_structure": "a calculated one from the Materials Project"}, "ground_state": {"method": "r²SCAN", "program": "our DFT code", "energy_above_hull_meV_per_atom": 50, "magnetic_order": "none"}, "notes_on_the_results": {"notes": ["The remaining notes are on the crystal's structure and ground state.", "The crystal lies 50 meV per atom above another structure of this formula, one built by analogy with a form of SrIr₂P₂, in space group P3_221."]}, "run_times": {"this_property": ["Our DFT code, r²SCAN single point with Bader charges (5 atoms, 972 k-points): 5 s on 4 vCPUs (AMD EPYC)."]}}